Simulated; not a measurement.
{"formula": "Na2CrVN4", "space_group": "I-4", "property": "magnetic ground state among collinear orders", "method": {"name": "r²SCAN", "program": "dft", "known_error": "On metals of V to Ni other than oxides and halides in our tests, it told rightly whether a magnet has a net moment or is an antiferromagnet in 82 of 96, made strong magnets' net moments 14% too large on average, and gave moments to 13 of 22 that have no magnetic order. Its competing phases and elements may have used any of our builds. Put on one zero, their energies agreed within 0.13 meV per atom in nine of ten, but about one magnetic run in fifty ended in another state."}, "notes": ["The moments are spins alone, and a site's is that within a sphere whose radius is about 0.4 of its atom's shortest bond.", "The polarisation is averaged over about 0.1 eV.", "r²SCAN can give a metal moments that are too large, or that the real one lacks, and can choose the wrong order."], "caution": "Some of these results are doubtful; see the notes after them.", "values": {"magnetic_order": "ferromagnetic", "kind_of_order_is_decided_in_this_method": true, "net_moment_μB_per_formula_unit": 1.0, "magnetisation_T": 0.11, "site_moments_μB": {"Cr": 0.75, "V": 0.28, "N": -0.07}, "spin_polarisation_at_fermi_level_percent": 100, "whole_band_gap_of_the_insulating_spin_eV": 1.99, "list_of_orders": [{"order": "parallel spins", "energy_meV_per_magnetic_atom": 0}, {"order": "spins opposed in 1/4 of the Cr–V pairs at 3.27 Å, half of the Cr–Cr pairs at 5.11 Å, half of the V–V pairs at 5.11 Å and half of the Cr–Cr pairs at 5.45 Å (0.2 μB on V)", "energy_meV_per_magnetic_atom": 65}, {"order": "spins opposed in 1/4 of the Cr–V pairs at 3.27 Å, half of the Cr–Cr pairs at 5.11 Å and half at 5.45 Å (0.2 μB on only half of the V)", "energy_meV_per_magnetic_atom": 73}]}, "structure": {"cell": {"a": 5.111, "c": 8.169}, "sites": [["Na", "2a", 0, 0, 0], ["Na", "2c", 0, 0.5, 0.25], ["Cr", "2b", 0, 0, 0.5], ["V", "2d", 0, 0.5, 0.75], ["N", "8g", 0.1378, 0.2452, 0.624]], "relaxed_in": "r²SCAN", "starting_structure": "a calculated one from the Open Quantum Materials Database"}, "ground_state": {"method": "r²SCAN", "program": "dft", "energy_above_hull_meV_per_atom": 64}, "notes_on_the_results": {"notes": ["By their coarse meshes of k-points, the list's energies can be several meV off.", "This is the lowest state found from 15 collinear starts. The list's distances and energies, per Cr, are from rougher runs with fewer k-points, on the structure relaxed from parallel spins. With the two compared states relaxed and with the full k-points, the best other state lies 62 meV per Cr higher. The list leaves out further states, from +76 up.", "The Cr and V ions lie on a symmetry axis and, by a rough count from the net moment, may have their d level partly filled, and no run started from a Jahn–Teller distortion that alternates from ion to ion. So r²SCAN could have missed a gap that needs such a distortion, or an order of the orbitals or charges.", "It is a half-metal, with its gap in the minority spin.", "The ground state's bands, in r²SCAN, touch or overlap only slightly, and that functional can close a real gap."]}}